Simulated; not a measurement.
{"formula": "Ba2InBiO", "space_group": "P2_1/m", "property": "band gap under pressure", "method": {"name": "r²SCAN+rVV10, from cells of slightly less and more volume with the shape and atoms relaxed, at 0 K", "program": "dft", "known_error": "In our tests of r²SCAN on nine mostly stiff crystals without moments, the gap's dE/d ln V was on average 1.0 eV from the measured one and its dE/dP 7 meV per GPa, though a soft crystal's error per GPa can be many times that."}, "notes": ["The slopes leave out spin–orbit coupling, which can change them.", "The remaining notes are on the crystal's structure and ground state.", "Without spin–orbit coupling, the gap in r²SCAN+rVV10 of a compound of Pb, Bi or Po can be far wider than the real one, as it is in PbTe and Bi₂Te₃."], "structure": {"cell": {"a": 7.121, "b": 4.628, "c": 10.304, "beta": 104.8}, "sites": [["Ba", "2e", 0.1783, 0.25, 0.3962], ["Ba", "2e", 0.7046, 0.25, 0.9092], ["In", "2e", 0.6467, 0.25, 0.3309], ["Bi", "2e", 0.1771, 0.25, 0.7964], ["O", "2e", 0.3469, 0.25, 0.2157]], "relaxed_in": "r²SCAN+rVV10", "starting_structure": "a calculated one from the Alexandria database"}, "values": {"gap_slope_with_pressure_meV_per_GPa": -60.8, "gap_slope_with_log_volume_eV": 2.02, "least_direct_gap_slope_with_log_volume_eV": 1.88, "hydrostatic_bulk_modulus_GPa": 33.2}, "ground_state": {"method": "r²SCAN+rVV10", "program": "dft", "energy_above_hull_meV_per_atom": 51, "band_gap_eV": 0.29, "band_gap_with_spin_orbit_eV": 0.25, "magnetic_order": "none"}, "notes_on_the_results": {"notes": ["With 1% less and more volume (steps of 0.01 in ln V), and the shape and atoms relaxed, the pressure changes by +0.34 and −0.32 GPa, which is a bulk modulus of 33.2 GPa. Each 1% of volume changes a by 0.40%, b by 0.16% and c by 0.51%, and the angles too.", "The r²SCAN+rVV10 gap changes by −21 meV when squeezed and by +20 meV when stretched, so dE/d ln V is 2.02 eV and dE/dP is −60.8 meV per GPa.", "The least direct gap changes by −19 meV when squeezed and by +19 meV when stretched, so its dE/d ln V is 1.88 eV and its dE/dP is −56.8 meV per GPa."]}, "run_times": {"this_property": ["r²SCAN+rVV10 relaxation in a fixed cell, 9 runs (10 atoms, 120 k-points): from 10 s (1 step) to 51 s (6 steps) on 16 vCPUs, summing to 3.8 min.", "r²SCAN+rVV10 single point with band energies, 3 runs (10 atoms, 72 k-points): from 15 s (bands at 144 k-points) to 25 s (bands at 131 k-points) on 16 vCPUs (Intel Xeon), summing to 61 s.", "Together these used 77 vCPU-minutes."]}}